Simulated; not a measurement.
{"formula": "C11H8Fe2O7S2", "space_group": "P-1", "property": "Mössbauer parameters", "of": {"nucleus": "57Fe"}, "method": {"name": "r²SCAN+rVV10", "program": "dft", "known_error": "In our tests its isomer shifts missed 37 measured ones by 0.07 mm/s on average, and its splittings were typically a quarter off, but far more in FeSi, FeP and FeSe and where d orbitals are nearly degenerate."}, "notes": ["The parameters are for atoms at rest. Velocities are for the γ ray of 14.41 keV. The splitting has the sign of eQVzz, for the excited level's tabulated quadrupole moment Q of +160 mb (Stone, IAEA, INDC(NDS)-0833, 2021). A site's number counts its element's sites in the structure's order.", "The isomer shift is against α-iron, at room temperature, from the density at the nucleus by a straight line that is fitted to the measured shifts of 37 sites.", "The remaining notes are on the crystal's structure and ground state.", "In a crystal of molecules, the gap in r²SCAN+rVV10 was typically 35 to 45% narrower than by G₀W₀ in our tests."], "values": {"sites": {"Fe1": {"isomer_shift_mm_per_s": -0.2, "quadrupole_splitting_mm_per_s": -0.83, "Vzz_1e21_V_per_m2": -4.89, "asymmetry": 0.39, "Vzz_axis": "at 71° to its shortest bond (to C)"}, "Fe2": {"isomer_shift_mm_per_s": -0.2, "quadrupole_splitting_mm_per_s": -0.67, "Vzz_1e21_V_per_m2": -4.02, "asymmetry": 0.23, "Vzz_axis": "at 14° to its shortest bond (to C)"}}, "mean_isomer_shift_mm_per_s": -0.2}, "structure": {"cell": {"a": 8.578, "b": 9.172, "c": 10.065, "alpha": 99.62, "beta": 93.9, "gamma": 111.62}, "sites": [["Fe", "2i", 0.0854, 0.4487, 0.2337], ["Fe", "2i", 0.2881, 0.3142, 0.205], ["H", "2i", 0.2779, 0.8673, 0.2262], ["H", "2i", 0.2929, 0.8536, 0.4016], ["H", "2i", 0.2835, 0.0235, 0.5901], ["H", "2i", 0.3118, 0.0134, 0.7654], ["H", "2i", 0.3965, 0.3424, 0.6072], ["H", "2i", 0.4255, 0.3371, 0.8667], ["H", "2i", 0.4528, 0.7649, 0.074], ["H", "2i", 0.5018, 0.7603, 0.4978], ["C", "2i", 0.0099, 0.6054, 0.249], ["C", "2i", 0.034, 0.6465, 0.6475], ["C", "2i", 0.0643, 0.686, 0.9028], ["C", "2i", 0.1999, 0.1672, 0.3022], ["C", "2i", 0.2054, 0.176, 0.048], ["C", "2i", 0.3625, 0.8753, 0.3154], ["C", "2i", 0.3769, 0.0482, 0.679], ["C", "2i", 0.463, 0.6919, 0.1471], ["C", "2i", 0.4795, 0.7829, 0.2903], ["C", "2i", 0.492, 0.6885, 0.397], ["C", "2i", 0.4995, 0.3302, 0.2165], ["O", "2i", 0.0524, 0.303, 0.7432], ["O", "2i", 0.1076, 0.7082, 0.5682], ["O", "2i", 0.1389, 0.0752, 0.3668], ["O", "2i", 0.1627, 0.7796, 0.9888], ["O", "2i", 0.1526, 0.0917, 0.9434], ["O", "2i", 0.3618, 0.6569, 0.7755], ["O", "2i", 0.5051, 0.0286, 0.3477], ["S", "2i", 0.2807, 0.5025, 0.0888], ["S", "2i", 0.3121, 0.5015, 0.3909]], "relaxed_in": "r²SCAN+rVV10", "starting_structure": "a measured one from the Crystallography Open Database"}, "ground_state": {"method": "r²SCAN+rVV10", "program": "dft", "energy_above_hull_meV_per_atom": 309, "magnetic_order": "none"}, "notes_on_the_results": {"notes": ["By Löwdin's projections, Fe1's d orbitals hold 6.91 electrons, and dxy + dx²−y² − (dxz + dyz)/2 − dz² is −0.17, with z along the axis of Vzz; Fe2's d orbitals hold 6.91 electrons, and dxy + dx²−y² − (dxz + dyz)/2 − dz² is −0.13, with z along the axis of Vzz. These counts move charge from anions to cations, so they compare only between sites with like neighbours, and to about 0.03 electron. A positive imbalance makes Vzz more positive, but uneven p orbitals, which aren't counted, often outweigh it.", "The remaining notes are on the crystal's structure and ground state.", "Its volume ends 6% smaller than in the measured structure from which it began. The calculation leaves out thermal and zero-point expansion."]}, "run_times": {"this_property": ["r²SCAN+rVV10 single point with electric field gradients (60 atoms, 60 k-points): 45 s on 16 vCPUs (Intel Xeon).", "r²SCAN+rVV10 single point (60 atoms, 60 k-points): 61 s on 16 vCPUs (Intel Xeon).", "Together these used 28 vCPU-minutes."]}}